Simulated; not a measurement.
{"formula": "Cd12Ge17B8O58", "space_group": "P-4", "property": "the band gap in LAK, TASK, mTASK or HLE17, semilocal stand-ins for a hybrid", "method": {"name": "a meta-GGA made for gaps, starting from the crystal as relaxed in r²SCAN", "program": "VASP 6.6.1", "settings": {"functional": "HLE17"}, "run_in": "HLE17", "in_general": "Each meta-GGA is self-consistent on the ground state's structure and magnetic order, without spin–orbit coupling. Against measured gaps, our mean signed errors for s–p semiconductors and for insulators over 4.5 eV were: TASK +0.1 and −0.5 eV, mTASK +0.4 and +0.5, LAK −0.2 and −2.4, HLE17 −0.3 and −1.7, and r²SCAN −0.6 and −2.5. All were low for oxides with empty d shells, and TASK averaged −0.7 in oxides and fluorides. VASP gives the levels, and our own scripts find the band edges. Any check in GPAW calls Libxc through a wrapper of our own for LAK and HLE17, and makes some of its PAW files afresh.", "caveats": ["HLE17's authors scaled its exchange and correlation empirically, partly to match semiconductors' measured band gaps, and this crystal may have been among those used."]}, "values": {"band_gap_in_HLE17_in_eV": 2.92, "excess_of_the_least_direct_gap_over_the_band_gap_in_HLE17_in_eV": 0.13}, "structure": {"cell": {"a": 14.967, "c": 4.707}, "sites": [["Cd", "4h", 0.0108, 0.3244, 0.4862], ["Cd", "4h", 0.1067, 0.8536, 0.4889], ["Cd", "4h", 0.2459, 0.6387, 0.4981], ["Ge", "1a", 0, 0, 0], ["Ge", "4h", 0.1042, 0.514, 0.9999], ["Ge", "4h", 0.1916, 0.2832, 0.0001], ["Ge", "4h", 0.2166, 0.4228, 0.4982], ["Ge", "4h", 0.3553, 0.463, 0.9926], ["B", "4h", 0.0272, 0.185, 0.9605], ["B", "4h", 0.1185, 0.708, 0.9735], ["O", "2g", 0, 0.5, 0.1769], ["O", "4h", 0.0219, 0.0952, 0.7983], ["O", "4h", 0.0343, 0.1784, 0.2562], ["O", "4h", 0.0506, 0.7666, 0.848], ["O", "4h", 0.1019, 0.6183, 0.8302], ["O", "4h", 0.1066, 0.2278, 0.8145], ["O", "4h", 0.1128, 0.433, 0.731], ["O", "4h", 0.1216, 0.7068, 0.273], ["O", "4h", 0.1429, 0.3493, 0.2668], ["O", "4h", 0.1859, 0.52, 0.2682], ["O", "4h", 0.2053, 0.7382, 0.835], ["O", "4h", 0.2568, 0.3291, 0.7271], ["O", "4h", 0.2813, 0.5033, 0.7277], ["O", "4h", 0.3127, 0.3943, 0.2622], ["O", "4h", 0.3993, 0.5585, 0.1639]], "relaxed_in": "r²SCAN", "starting_structure": "a measured one from the Crystallography Open Database"}, "notes_on_the_results": {"notes": ["Band gap in HLE17, by VASP, on the structure that r²SCAN gave: 2.92 eV, indirect, from Z to Γ. The least direct gap is 3.05 eV, at Γ.", "Band gap in r²SCAN itself, by our DFT code in the ground state: 2.70 eV, indirect, from R to Γ."]}, "run_times": {"this_calculation": ["VASP, HLE17 ground state and band-edge search (95 atoms, 12 k-points): 71 min on 60 vCPUs (Intel Xeon)."]}}